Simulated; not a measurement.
{"formula": "CaNiCu2", "space_group": "R-3m", "property": "orbital make-up of the electronic states", "method": {"name": "r²SCAN, with Löwdin's projections of the states", "program": "our DFT code", "known_error": "In our tests on 61 crystals, our DFT code and VASP agreed within 0.05 eV on a centre and 1 point on a share nine times in ten, but another choice of orbitals often changes a share by 10 to 60% of itself, and typically moves a centre by 0.1 eV, or by 0.3 for an early metal's d and 0.7 for a metal's p."}, "notes": ["Our DFT code projects the states on free atoms' orbitals, made orthogonal by Löwdin's method, and our own script averages over energy, so counts and shares are approximate.", "A shell's centre is the mean energy of the middle 80% of its filled states, over all its element's atoms, and its marks are the means around their 10% and 90% points. Its count includes its share of the bonds, so a formally empty shell has one too.", "Energies are from the Fermi level, and states are counted down to −12 eV. A shell may have gaps between its marks, so its centre is a mean and needn't be a level. Weight in a distant band can pull a mark far out, and the centre too.", "Densities of states are of both spins, and are converged to about 5%, except beside narrow peaks and in dips. Those at the Fermi level are averaged over about 0.1 eV, so beside a steep edge they take in its tail.", "The empty d shell of Ca is projected on for the shares, and not for the counts.", "The d shell of Ca is wide enough to take in part of the neighbours' states, so its weight at the Fermi level can be too high."], "caution": "Some of these results are doubtful; see the notes after them.", "values": {"filled_shells": {"Ni 3d": {"electrons_per_atom": 9.0, "centre_eV": -1.43, "lower_mark_eV": -3.4, "upper_mark_eV": -0.6}, "Cu 3d": {"electrons_per_atom": 9.8, "centre_eV": -3.2, "lower_mark_eV": -4.2, "upper_mark_eV": -1.9}}, "states_at_the_fermi_level_per_eV_per_atom": 0.5, "mean_states_per_eV_per_atom_in_ranges_from_the_fermi_level": {"−1.5 to 0 eV": 1.3, "−0.3 to 0 eV": 0.48, "0 to 0.3 eV": 0.49, "0 to 1.5 eV": 0.49}, "shares_at_the_fermi_level_percent": {"Ni 3d": 34, "Ca 3d": 13, "Cu 3d": 12, "the rest": 40}, "states_at_the_fermi_level_per_eV_per_atom_of_its_element": {"Ca 3d": 0.26, "Ni 3d": 0.68, "Cu 3d": 0.12}}, "structure": {"cell": {"a": 4.068, "c": 14.572}, "sites": [["Ca", "3a", 0, 0, 0], ["Ni", "3b", 0, 0, 0.5], ["Cu", "6c", 0, 0, 0.1927]], "relaxed_in": "r²SCAN", "starting_structure": "a calculated one from the Alexandria database"}, "ground_state": {"method": "r²SCAN", "program": "our DFT code", "energy_above_hull_meV_per_atom": 61, "magnetic_order": "none"}, "notes_on_the_results": {"notes": ["Within 1.5 eV of the Fermi level the density of states, per eV and atom and averaged over about 0.1 eV, is highest (3.19) at −1.00 eV. It stays above half of that from −1.28 to −0.88 eV. Within 1.5 eV of the Fermi level it is lowest (0.43) at +0.75 eV.", "The rest of the states lies in shells that aren't named, such as most elements' outer s, or in no orbital, as between the atoms. At the Fermi level it is so large that the named shells are a poor description. Most metals' empty p shells aren't projected on, so their neighbours' counts and shares take in part of that weight.", "The remaining notes are on the crystal's structure and ground state.", "Another structure of this formula, one from OQMD in space group R-3m too but with its atoms arranged differently, lies 43 meV per atom below the crystal."]}, "run_times": {"this_property": ["Our DFT code, r²SCAN single point with density of states, 2 runs (4 atoms, 10×10×10 k-mesh, 19×19×19 k-mesh for the density of states): 33 to 34 s each on 4 vCPUs (Intel Xeon).", "Of these, the runs added for the analysis of the shells (methods run: r²SCAN) used 2.2 vCPU-minutes.", "Of these, the runs added for the analysis of the Fermi level (methods run: r²SCAN) used 2.3 vCPU-minutes.", "A calculation may also rest on runs that weren't added for it."]}}